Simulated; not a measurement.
{"formula": "SrCa2Bi2", "space_group": "P-3m1", "property": "surface energy and band edges", "of": {"face": "(1 0 -1 1)", "termination": "Ca, with Bi at 0.84 Å beneath it as cut"}, "method": {"name": "r²SCAN+rVV10 on a slab, with HSE06 for the band edges that are marked so", "program": "dft", "known_error": "In our tests on ten faces, ionisation energies were on average 0.4 eV off in HSE06 and 0.8 in r²SCAN, and up to 1.1 and 1.7 too low (MgO), and seven faces' affinities 0.3 and 0.4 eV off on average, and up to 0.9 and 1.2; the surface energy is untested."}, "notes": ["The cut breaks 4.2 Ca–Bi (3.15 Å) and 4.2 Sr–Bi (3.54 Å) bonds per nm², besides 8.4 Sr–Ca (4.14 Å) and 2.1 Ca–Ca (3.81 Å) contacts, for the two new faces together.", "The slab is bare and stoichiometric. A learned potential (PET-OMat) chose its cut and starting positions, from which r²SCAN+rVV10 relaxed it, with its middle held. A reconstruction may have been missed.", "The remaining notes are on the crystal's structure and ground state.", "Without spin–orbit coupling, the gap in r²SCAN+rVV10 of a compound of Pb, Bi or Po can be far wider than the real one, as it is in PbTe and Bi₂Te₃.", "With spin–orbit coupling a gap in r²SCAN+rVV10 is usually too narrow, so it needn't be nearer the real one than the gap without."], "values": {"surface_energy_J_per_m2": 0.52, "ionisation_energy_eV": 3.41, "electron_affinity_eV": 1.99, "ionisation_energy_hse06_eV": 3.44, "electron_affinity_hse06_eV": 2.01, "gap_at_face_eV": 1.42, "tensile_surface_stress_averaged_over_directions_N_per_m": 0.6, "outer_atoms_move_out_from_slab_middle_A": {"Ca": -0.12}}, "structure": {"cell": {"a": 5.196, "c": 8.036}, "sites": [["Sr", "1a", 0, 0, 0], ["Ca", "2d", "1/3", "2/3", 0.3542], ["Bi", "2d", "1/3", "2/3", 0.765]], "relaxed_in": "r²SCAN+rVV10", "starting_structure": "a calculated one from the Alexandria database", "slab": {"atoms": 30, "thickness_A": 23.6, "surface_cell": {"a": 5.2, "b": 9.57, "gamma": 74.2}}}, "ground_state": {"method": "r²SCAN+rVV10", "program": "dft", "energy_above_hull_meV_per_atom": 0, "magnetic_order": "none"}, "notes_on_the_results": {"notes": ["The values leave out spin–orbit coupling, which takes the crystal's gap from 1.42 to 1.09 eV, and can move both band edges."]}, "run_times": {"this_property": ["The learned potential PET-OMat, first guess at the structure, which DFT may not use (5 atoms): 9 s on 4 vCPUs (AMD EPYC).", "The learned potential PET-OMat, screening and relaxations of candidate slabs, 3 runs (at most 128 atoms): from 16 s (1 face) to 2.9 min (12 faces) on 16 vCPUs (AMD EPYC), summing to 4.2 min.", "r²SCAN+rVV10 relaxation in a fixed cell, 4 runs (cell with vacuum): from 8 s (15 atoms, 16 k-points, 2 steps) to 33 s (40 atoms, 4 k-points, 4 steps) on 16 vCPUs (AMD EPYC), summing to 89 s.", "r²SCAN+rVV10 relaxation in a fixed cell (10 atoms, 16 k-points, cell with vacuum, 4 steps): 15 s on 4 vCPUs (AMD EPYC).", "r²SCAN+rVV10 single point, 3 runs (cell with vacuum): from 13 s (20 atoms, 16 k-points) to 32 s (40 atoms, 8 k-points) on 16 vCPUs (AMD EPYC), summing to 70 s.", "r²SCAN+rVV10 single point, 7 runs: from 5 s (5 atoms, 48 k-points) to 29 s (20 atoms, 9 k-points, cell with vacuum) on 4 vCPUs (AMD EPYC), summing to 99 s.", "r²SCAN+rVV10 single point with band energies, 2 runs (16 k-points, cell with vacuum): 10 s (15 atoms, bands at 12 k-points) and 35 s (30 atoms, bands at 18 k-points) on 16 vCPUs (AMD EPYC).", "r²SCAN+rVV10 single point with band energies, 2 runs (5 atoms, bands at 1 k-point): 5 s (48 k-points) and 6 s (108 k-points) on 4 vCPUs (AMD EPYC).", "HSE06 single point with band energies (5 atoms, 108 k-points, bands at 2 k-points): 16 s on 16 vCPUs (AMD EPYC).", "HSE06 single point, 2 runs (9 k-points, cell with vacuum): 13 s (10 atoms) and 37 s (20 atoms) on 16 vCPUs (AMD EPYC).", "Together these used 2.5 vCPU-hours.", "These runs were for 3 cuts of its faces together."]}}